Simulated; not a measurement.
{"formula": "Ba2NiTe4O10Cl2", "space_group": "P-1", "property": "orbital make-up of the electronic states", "method": {"name": "r²SCAN+U (U = 2.4 eV on Ni), with Löwdin's projections of the states", "program": "our DFT code", "known_error": "In our tests on eleven compounds of Cr to Ni, VASP's U, which acts on other orbitals than our DFT code's, gave the d states 1 to 9 points more of the valence edge, in one made the lowest empty state another band's, and moved the d states' centre up by up to 0.4 eV and the anion's p down by up to 0.6 in the five where those were compared, while another choice of orbitals often changes a share by 10 to 60% of itself."}, "notes": ["Our DFT code projects the states on free atoms' orbitals, made orthogonal by Löwdin's method, and our own script averages over energy, so counts and shares are approximate.", "A shell's centre is the mean energy of the middle 80% of its filled states, over all its element's atoms, and its marks are the means around their 10% and 90% points. Its count includes its share of the bonds, so a formally empty shell has one too.", "What a shell has below the lowest energy that is counted, as in the 2s bands of N, O and F, is left out, so its count can be short.", "Energies are from the valence-band top, and states are counted down to −12 eV, or −17 for Ba 5p and Te 5s. A shell may have gaps between its marks, so its centre is a mean and needn't be a level. Weight in a distant band can pull a mark far out, and the centre too.", "The U lowers the filled states of the shell that it acts on and raises the empty ones, so these figures depend on its size.", "The shares of the highest filled and the lowest empty state are means over any states that are degenerate with them. Those within 0.3 eV can differ, since a flatter band nearby can outweigh that state.", "The rest of the states lies in shells that aren't named, such as most elements' outer s, or in no orbital, as between the atoms. Most metals' empty p shells aren't projected on, so their neighbours' counts and shares take in part of that weight.", "The empty d shell of Ba is projected on for the shares, and not for the counts.", "The d shell of Ba is wide enough to take in part of the neighbours' states, so its weight in the filled states can be too high.", "These states are calculated without spin–orbit coupling, which would split Ba 5p and Te 5p.", "The remaining notes are on the crystal's structure and ground state.", "In our tests on oxides of divalent Mn or Ni, the gap in r²SCAN with a U was mostly too narrow, by up to 1.8 eV.", "r²SCAN+U can choose the wrong magnetic order, or give one to a crystal that really has none."], "structure": {"cell": {"a": 5.531, "b": 7.846, "c": 8.992, "alpha": 92.51, "beta": 101.71, "gamma": 111.06}, "sites": [["Ba", "2i", 0.2875, 0.1661, 0.3883], ["Ni", "1a", 0, 0, 0], ["Te", "2i", 0.0478, 0.6267, 0.362], ["Te", "2i", 0.4725, 0.8129, 0.1024], ["Cl", "2i", 0.1449, 0.3323, 0.0897], ["O", "2i", 0.1352, 0.8373, 0.4951], ["O", "2i", 0.1621, 0.0725, 0.8154], ["O", "2i", 0.2363, 0.5104, 0.4963], ["O", "2i", 0.3759, 0.0221, 0.1144], ["O", "2i", 0.4032, 0.7569, 0.3037]], "relaxed_in": "r²SCAN+U (U = 2.4 eV on Ni)", "starting_structure": "a calculated one from the Open Quantum Materials Database"}, "values": {"filled_shells": {"Ba 5p": {"electrons_per_atom": 5.9, "centre_eV": -10.54, "lower_mark_eV": -10.8, "upper_mark_eV": -9.3}, "Ni 3d": {"electrons_per_atom": 8.2, "centre_eV": -2.55, "lower_mark_eV": -4.9, "upper_mark_eV": -0.7}, "Te 5s": {"electrons_per_atom": 1.4, "centre_eV": -8.21, "lower_mark_eV": -10.8, "upper_mark_eV": -1.0}, "Te 5p": {"electrons_per_atom": 1.9, "centre_eV": -4.16, "lower_mark_eV": -6.3, "upper_mark_eV": -1.2}, "Cl 3p": {"electrons_per_atom": 5.7, "centre_eV": -1.56, "lower_mark_eV": -3.3, "upper_mark_eV": -0.6}, "O 2p": {"electrons_per_atom": 5.1, "centre_eV": -2.58, "lower_mark_eV": -6.0, "upper_mark_eV": -0.7}}, "shares_within_0.3_eV_of_the_valence_band_top_percent": {"O 2p": 55, "Cl 3p": 16, "Ni 3d": 15, "Te 5p": 6, "Te 5s": 5, "Ba 5d": 1, "the rest": 2}, "shares_within_0.3_eV_of_the_conduction_band_bottom_percent": {"Ni 3d": 50, "Te 5p": 24, "O 2p": 9, "Cl 3p": 5, "Ba 5d": 2, "the rest": 10}, "shares_of_the_highest_filled_state_percent": {"O 2p": 63, "Ni 3d": 20, "Cl 3p": 8, "Te 5s": 4, "Te 5p": 2, "Ba 5d": 1, "the rest": 2}, "shares_of_the_lowest_empty_state_percent": {"Ni 3d": 41, "Te 5p": 32, "O 2p": 10, "Cl 3p": 4, "Ba 5d": 2, "the rest": 11}}, "ground_state": {"method": "r²SCAN+U", "program": "our DFT code", "energy_above_hull_meV_per_atom": 0, "magnetic_order": "antiferromagnetic"}, "notes_on_the_results": {"notes": ["The highest energy at which Ba 5p holds most of the states is −10.23 eV, with no empty range between that and the next filled states."]}, "run_times": {"this_property": ["Our DFT code, r²SCAN+U single point with density of states, 2 runs (38 atoms, 36 k-points, 336-point k-mesh for the density of states, spin-polarised): 7.8 to 8.8 min each on 16 vCPUs (AMD EPYC).", "Of these, the runs added for the analysis of the shells (methods run: r²SCAN+U) used 2.3 vCPU-hours.", "Of these, the runs added for the analysis of the band edges (methods run: r²SCAN+U) used 2.1 vCPU-hours.", "A calculation may also rest on runs that weren't added for it."]}}